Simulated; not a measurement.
{"formula": "ZrTi3Sb2As2", "space_group": "P3m1", "property": "optical response and colour of a metal", "method": {"name": "r²SCAN", "program": "dft", "known_error": "In our tests on 21 metals, its reflectance near 633 nm missed the measured one by 4 percentage points in the median, but by 19 to 28 in copper, TiN and AuAl₂, and in an earlier test by 38 in VN."}, "notes": ["The spectrum is that of independent particles, without local fields or spin–orbit coupling. The free electrons' damping isn't calculated, but taken as 0.1 eV. The transitions between bands are smeared by 0.1 eV, and their lifetimes, which would smooth peaks and dips, are left out.", "A reflectance is a flat surface's at normal incidence, and the colour is that of its mirror reflection in daylight. They and ε are means over polarisations. The film is free-standing and has that mean ε, and the sunlight is AM1.5G. The sphere is far smaller than the wavelength, and a value for a range is a mean over photon energy.", "The lowest plasmon is taken as the first energy at which ε₁ rises through zero with an ε₂ under 2, or under 5 if that zero is sharp. The strongest peak of energy loss can lie far higher. Over 8 eV ε₁ often grazes zero, so the plasmon can be many eV wide, and another zero could have counted. Its energy hasn't been tested against measurement."], "structure": {"cell": {"a": 3.797, "c": 12.772}, "sites": [["Zr", "1a", 0, 0, 0], ["Ti", "1a", 0, 0, 0.293], ["Ti", "1b", "1/3", "2/3", 0.4993], ["Ti", "1b", "1/3", "2/3", 0.7793], ["Sb", "1a", 0, 0, 0.6391], ["Sb", "1b", "1/3", "2/3", 0.154], ["As", "1c", "2/3", "1/3", 0.3962], ["As", "1c", "2/3", "1/3", 0.8802]], "relaxed_in": "r²SCAN", "starting_structure": "a calculated one from the Open Quantum Materials Database"}, "values": {"unscreened_plasma_energy_of_free_electrons_eV": 2.17, "least_unscreened_plasma_energy_over_polarisations_eV": 1.83, "polarisation_of_plasmon_and_onset": "across c", "lowest_plasmon_eV": 18.13, "interband_onset_eV": null, "reflectance_percent": {"450 nm": 48, "550 nm": 47, "633 nm": 50, "650 nm": 49}, "permittivity_at_633_nm": {"ε1": 4.6, "ε2": 19}, "interband_ε2": {"0.5 eV": 52, "0.75 eV": 40, "1 eV": 33, "1.25 eV": 25, "1.5 eV": 21, "2 eV": 18, "3 eV": 16, "5 eV": 8.8}, "colour_CIELAB": {"L*": 75, "a*": 2, "b*": 0, "C*": 2}, "sunlight_absorbed_by_an_opaque_piece_percent": 48, "daylight_through_a_10_nm_film_percent": 27, "width_of_hyperbolic_range_eV": 0.0, "absorption_of_a_small_sphere_in_water_um2_per_um3": {"400 to 700 nm": 13, "700 to 1350 nm": 5.6}, "mean_interband_ε2_from_800_to_2500_nm": 33}, "ground_state": {"method": "r²SCAN", "program": "dft", "energy_above_hull_meV_per_atom": 6, "magnetic_order": "none"}, "notes_on_the_results": {"notes": ["The free electrons' plasma energy is 2.17 eV (2.3 across c and 1.8 along c). The plasmon is given for light polarised across c, where the crystal conducts best. That polarisation's ε₁ first rises through zero at 0.55 eV, but with an ε₂ of 48 that is too damped to count as a plasmon. The lowest zero that is sharp, or has little loss, is the plasmon at 18.13 eV.", "For light polarised across c, the ε₂ of the transitions between bands is already over 1 at 0.3 eV, the lowest energy that is looked at, so no onset is given. A clear window, in which it stays under 1 just above the plasmon, is looked for only where the plasmon lies under 5 eV.", "At 633 nm, by axis, ε is 8.9 + 16i across c and −3.9 + 24i along c. Depending on the polarisation, it reflects 45% across c and 60% along c, a contrast of 15 points.", "The absorption of a small sphere of it in water has no strong, clear peak between 0.5 and 5 eV, but rises to 53 μm² per μm³ by 5 eV. The sphere's plasmon needs ε₁ near −3.5 and a small ε₂.", "From 1.81 eV to 2.62 eV, ε₁ is negative for one polarisation and positive for another, and that is the widest of several such stretches. But to count as hyperbolic it has to be larger in size than ε₂ in both, and no such range is 0.05 eV wide. Within that stretch it comes nearest at 2.08 eV, where ε is 8.4 + 16i across c and −4.6 + 19i along c."]}, "run_times": {"this_property": ["r²SCAN single point with independent-particle optics (8 atoms, 576 k-points, 123 bands, k·p interpolation between the k-points): 1.9 min on 4 vCPUs (AMD EPYC)."]}}